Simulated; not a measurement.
{"material": "amorphous Ti₈₀Si₁₅Ba₅ oxide", "family": "optical oxide films and glasses", "design": {"base": "Ti", "second": "Si", "second_percent": 15, "third": "Ba", "third_percent": 5, "fourth": null, "fourth_percent": 0}, "nominal_atomic_percent": {"Ba": 1.69, "O": 66.1, "Si": 5.08, "Ti": 27.12}, "method": "One cell of this glass, which learned potentials quenched from the melt and DFT then relaxed. One cell's values scatter about the glass's. Springs kept the hot anions from pairing. So fast a quench leaves more disorder than a real glass has, and the composition may really crystallise or unmix. VASP then calculated the cells in r²SCAN+rVV10 at one k-point, without spin. A cell counts as relaxed if no force is over 0.15 eV/Å. A learned potential proposes how the ions follow a strain or a field, and directions in which it slides are pinned. That can leave one cell's modulus a fifth too high. The moduli are Voigt's averages, an upper bound. Neighbours are counted within 1.32 times the cation's usual distance to its three nearest anions, and their means are over the cations. The mean bond length averages each kind of bond's median. The formation energy is from the elements' crystals and molecules, whose runs had their own cutoff and k-meshes, with no correction. The electrons' responses are plain r²SCAN's. The spectrum is of independent electrons on a finer mesh, with the empty bands raised by HSE06's shift. Tauc's line is fitted where α is 30,000 to 200,000 per cm, and no gap is given where it ends well below the cells' lowest transitions. The index is at 633 nm, from ε∞ in a finite field, with that spectrum's dispersion.", "check_against_measurements": {"summary": "Against measurements on dense films and bulk glasses of oxides and oxynitrides, this method's mean error, and its root-mean-square error in a change, were: density 1% low and 5% (45 cases); Young's modulus 18% low and 21% (29 cases); index 1% high and 3% (34 cases); dielectric constant κ 3% low and 37% (76 cases); Tauc gap 13% low and 23% (31 cases, and 1 with no value). Over amorphous materials of all sorts, they were 1% high and 2% for 50 bond lengths, and 1% high and 13% for 53 coordination numbers. No formation energy or thermal conductivity was compared.", "properties": {"density": {"bar": "met", "least_change_taken_as_resolved": "12%"}, "Young's modulus": {"bar": "missed, with an error in a change of 21% (23% among films), against a bar of 11% and 64% for predicting no change", "least_change_taken_as_resolved": "26%"}, "refractive index": {"bar": "missed, with an error in a change of 4.1% among films, against a bar of 3.5% and 19% for predicting no change", "least_change_taken_as_resolved": "7%"}, "dielectric constant κ": {"bar": "missed, with an error in a change of 37% (45% among films), against a bar of 15% and 90% for predicting no change", "least_change_taken_as_resolved": "57%"}, "Tauc gap": {"bar": "missed, with an error in a change of 23%, against a bar of 9% and 39% for predicting no change", "least_change_taken_as_resolved": "26%"}, "mean bond length": {"bar": "missed, with an error in a change of 2.7% among films, against a bar of 2% and 22% for predicting no change", "least_change_taken_as_resolved": "4%"}, "mean coordination number": {"bar": "missed, with an error in a change of 13% (15% among films), against a bar of 10% and 69% for predicting no change", "least_change_taken_as_resolved": "17%"}}}, "atoms_in_the_cell": {"Ba": 2, "O": 66, "Si": 5, "Ti": 27}, "density_g_per_cm3": 3.998, "youngs_modulus_gpa": 123.58, "mean_coordination": 5.765, "mean_bond_length_angstrom": 2.015, "formation_energy_ev_per_atom": -3.271, "static_dielectric_constant": 25.994, "refractive_index": 2.295, "tauc_gap_ev": 3.988, "bulk_modulus_gpa": 105.777, "shear_modulus_gpa": 47.338, "electronic_dielectric_constant": 4.973, "hse06_gap_between_levels_at_gamma_ev": 4.004, "failures": [], "structure_from_the_learned_potential": {"cubic_cell_side_angstrom": 10.472, "positions_angstrom": {"Ba": [[3.272, 5.951, 1.907], [8.214, 5.132, 10.159]], "O": [[1.3, 0.816, 4.844], [8.018, 2.295, 5.331], [1.257, 8.591, 4.402], [5.724, 7.688, 10.253], [9.212, 0.408, 0.796], [3.532, 10.212, 8.654], [6.73, 6.629, 4.546], [6.001, 10.274, 9.839], [1.288, 4.398, 8.683], [2.186, 1.833, 7.397], [5.489, 8.61, 5.583], [2.862, 8.197, 10.457], [5.206, 9.074, 1.702], [9.845, 6.102, 8.278], [1.124, 8.451, 1.808], [3.085, 2.767, 0.431], [5.323, 1.455, 1.769], [1.021, 1.178, 9.62], [2.118, 4.114, 5.316], [5.361, 0.576, 4.652], [8.262, 8.529, 8.627], [5.621, 0.353, 7.308], [7.079, 2.319, 7.566], [3.242, 6.948, 6.042], [1.912, 6.904, 8.016], [4.517, 8.035, 8.2], [5.273, 3.019, 5.828], [3.407, 0.24, 0.511], [5.993, 4.422, 8.935], [3.692, 5.629, 9.695], [1.524, 4.028, 2.636], [7.974, 4.297, 2.193], [0.322, 9.161, 6.935], [7.785, 10.072, 5.991], [0.45, 6.37, 5.841], [9.001, 4.987, 4.463], [7.832, 8.836, 1.121], [5.4, 5.908, 6.774], [5.328, 4.113, 0.973], [0.159, 8.889, 9.902], [4.639, 2.162, 9.078], [9.398, 6.552, 1.884], [2.729, 9.574, 6.312], [3.746, 2.657, 3.464], [9.916, 9.985, 3.189], [9.37, 3.032, 8.783], [9.95, 1.057, 6.849], [4.193, 7.762, 3.657], [10.38, 3.821, 6.348], [8.878, 7.664, 3.964], [0.941, 6.466, 10.413], [7.251, 2.348, 10.442], [10.177, 2.849, 3.613], [8.497, 7.609, 6.424], [6.975, 9.423, 3.491], [4.462, 5.059, 4.216], [6.62, 6.662, 1.964], [10.208, 2.968, 0.901], [7.927, 1.654, 2.669], [8.72, 0.383, 8.871], [7.897, 4.655, 6.935], [3.289, 10.342, 3.117], [6.29, 3.337, 3.568], [3.611, 4.323, 7.58], [1.068, 6.188, 3.488], [1.429, 1.349, 2.204]], "Si": [[6.376, 8.05, 1.193], [0.62, 2.769, 2.228], [4.851, 3.477, 4.295], [0.891, 5.942, 8.858], [1.284, 8.076, 0.23]], "Ti": [[3.811, 6.274, 7.921], [1.386, 10.229, 3.413], [4.919, 9.475, 3.565], [4.402, 9.44, 7.049], [9.852, 1.746, 10.013], [8.054, 6.072, 3.023], [1.588, 7.828, 6.105], [0.686, 4.56, 4.364], [6.328, 1.373, 9.092], [8.982, 9.647, 7.303], [6.12, 4.212, 7.183], [1.236, 0.426, 6.578], [6.414, 1.243, 5.884], [3.507, 1.583, 1.971], [0.034, 7.566, 3.068], [2.89, 1.245, 9.567], [4.399, 3.938, 9.896], [9.232, 5.958, 6.5], [8.326, 3.227, 3.784], [4.442, 9.148, 10.07], [4.875, 6.678, 5.005], [1.973, 3.644, 7.11], [9.052, 2.74, 7.016], [8.375, 10.376, 2.42], [7.405, 8.344, 5.023], [8.862, 9.377, 10.071], [6.519, 2.776, 1.622]]}}, "structure_relaxed_by_dft": {"cubic_cell_side_angstrom": 10.47, "positions_angstrom": {"Ba": [[3.27, 5.957, 1.912], [8.217, 5.128, 10.151]], "O": [[1.308, 0.816, 4.844], [8.013, 2.295, 5.331], [1.26, 8.579, 4.396], [5.718, 7.679, 10.248], [9.211, 0.409, 0.793], [3.539, 10.215, 8.641], [6.746, 6.615, 4.555], [5.99, 10.278, 9.844], [1.286, 4.397, 8.688], [2.2, 1.84, 7.398], [5.513, 8.586, 5.607], [2.864, 8.194, 10.45], [5.2, 9.083, 1.687], [9.844, 6.107, 8.27], [1.123, 8.464, 1.813], [3.076, 2.766, 0.427], [5.318, 1.443, 1.776], [1.008, 1.181, 9.611], [2.129, 4.129, 5.32], [5.338, 0.546, 4.674], [8.249, 8.541, 8.619], [5.635, 0.351, 7.317], [7.077, 2.32, 7.556], [3.253, 6.951, 6.037], [1.915, 6.899, 8.013], [4.524, 8.043, 8.197], [5.264, 3.004, 5.834], [3.389, 0.241, 0.505], [5.996, 4.396, 8.942], [3.703, 5.635, 9.697], [1.537, 4.022, 2.639], [7.952, 4.294, 2.198], [0.33, 9.17, 6.938], [7.782, 10.083, 5.98], [0.446, 6.371, 5.827], [8.993, 4.983, 4.457], [7.824, 8.84, 1.102], [5.402, 5.899, 6.788], [5.324, 4.109, 0.988], [0.166, 8.898, 9.888], [4.639, 2.159, 9.085], [9.386, 6.553, 1.87], [2.728, 9.568, 6.307], [3.731, 2.633, 3.478], [9.91, 9.983, 3.192], [9.354, 3.037, 8.78], [9.953, 1.061, 6.848], [4.217, 7.76, 3.663], [10.374, 3.836, 6.341], [8.88, 7.661, 3.96], [0.935, 6.474, 10.418], [7.262, 2.339, 10.449], [10.174, 2.857, 3.614], [8.517, 7.635, 6.415], [6.974, 9.407, 3.482], [4.473, 5.051, 4.221], [6.613, 6.671, 1.973], [10.196, 2.979, 0.898], [7.935, 1.651, 2.668], [8.707, 0.39, 8.864], [7.89, 4.656, 6.929], [3.276, 10.328, 3.096], [6.281, 3.304, 3.571], [3.612, 4.322, 7.589], [1.05, 6.179, 3.471], [1.417, 1.348, 2.199]], "Si": [[6.374, 8.051, 1.19], [0.615, 2.776, 2.226], [4.84, 3.461, 4.3], [0.891, 5.946, 8.863], [1.285, 8.086, 0.233]], "Ti": [[3.819, 6.284, 7.923], [1.386, 10.228, 3.398], [4.919, 9.474, 3.551], [4.41, 9.446, 7.04], [9.839, 1.746, 10.015], [8.047, 6.07, 3.02], [1.601, 7.835, 6.089], [0.684, 4.563, 4.374], [6.329, 1.376, 9.099], [8.989, 9.652, 7.299], [6.124, 4.191, 7.189], [1.247, 0.437, 6.575], [6.423, 1.231, 5.883], [3.499, 1.574, 1.967], [0.019, 7.561, 3.062], [2.883, 1.246, 9.559], [4.395, 3.941, 9.905], [9.235, 5.962, 6.495], [8.323, 3.231, 3.792], [4.442, 9.143, 10.063], [4.893, 6.668, 5.019], [1.977, 3.652, 7.109], [9.051, 2.746, 7.018], [8.37, 10.373, 2.421], [7.403, 8.344, 5.037], [8.869, 9.382, 10.064], [6.511, 2.773, 1.627]]}}, "run_times": ["melt and quench on the learned potential PET-MAD-S 1.6 (with VASP's single points, to correct its pressure), 6 runs (98 to 100 atoms): 6,156 to 8,752 s each on 4 vCPUs (AMD EPYC, Intel Xeon).", "r²SCAN+rVV10 relaxation in VASP, 6 runs (98 to 100 atoms): 592 to 2,189 s each on 16 vCPUs (AMD EPYC).", "r²SCAN response to a field in VASP, 4 runs (98 to 100 atoms): 1,419 to 2,280 s each on 16 vCPUs (AMD EPYC, Intel Xeon).", "r²SCAN+rVV10 force constants in VASP, 4 runs (98 to 100 atoms): 789 to 2,385 s each on 16 vCPUs (AMD EPYC).", "r²SCAN+rVV10 elastic constants in VASP, 6 runs (98 to 100 atoms): 1,626 to 3,113 s each on 16 vCPUs (AMD EPYC, Intel Xeon).", "HSE06 levels in VASP, 4 runs (98 to 100 atoms): 257 to 461 s each on 16 vCPUs (AMD EPYC).", "r²SCAN optical spectrum in VASP, 4 runs (98 to 100 atoms): 552 to 1,587 s each on 16 vCPUs (AMD EPYC, Intel Xeon)."]}